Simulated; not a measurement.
{"formula": "Co3InB", "space_group": "Pm-3m", "property": "magnetocrystalline anisotropy and orbital moments", "method": {"name": "r²SCAN with spin–orbit coupling, in the projected form, by second variation, summed by tetrahedra, without the spins' canting", "program": "dft", "known_error": "On 20 ferromagnetic metals in our tests, given their measured structures and orders, it had the measured easy direction for 16 and the anisotropy constant within a factor of two for 10, but another order can reverse its sign. r²SCAN has no unique form for spins that can tilt. On 60 random magnets with small cells, in the DFT code but with smearing, older PAW data and coarser k-meshes, the spin–orbit part in its multicollinear form, which we trust less, differed from the projected form's by a median of 21%, and had the other sign for 6."}, "notes": ["The anisotropy is for 0 K, and includes the dipolar energy. We haven't tested the orbital moments against measurements.", "The remaining notes are on the crystal's structure and ground state.", "r²SCAN puts the magnetic metals Cr, Fe and Co too low in energy beside many of their compounds, so one that has been made can seem unstable, most of all where that element is among its competing phases.", "r²SCAN can give a metal moments that are too large, or that the real one lacks, and can choose the wrong order."], "caution": "The crystal's structure or ground state is in some doubt; see the notes after the results.", "structure": {"cell": {"a": 3.864}, "sites": [["Co", "3c", 0, 0.5, 0.5], ["In", "1a", 0, 0, 0], ["B", "1b", 0.5, 0.5, 0.5]], "relaxed_in": "r²SCAN", "starting_structure": "a calculated one from the Alexandria database"}, "values": {"anisotropy_constant_MJ_per_m3": -1.2, "anisotropy_energy_meV_per_magnetic_atom": -0.22, "easy_plane_at_right_angles_to": "c", "direction_is_clear_of_the_k_point_error": true, "orbital_moments_μB": {"spins along c": {"Co": 0.028, "B": -0.003}, "spins along a": {"Co": 0.056, "B": 0.001}}}, "ground_state": {"method": "r²SCAN", "program": "dft", "energy_above_hull_meV_per_atom": 149, "magnetic_order": "antiferromagnetic", "kind_of_order_is_decided_in_this_method": false}, "notes_on_the_results": {"notes": ["In the calculated order, spins are parallel out to 2.73 Å, and opposed in 1/3 of the Co–Co pairs at 3.86 Å and in all at 4.73 Å. The real crystal's pattern can be another.", "Spin–orbit coupling is added to the collinear state by second variation. In r²SCAN the spin moments within atomic spheres are Co ±1.20 and 0.00; B ±0.04 μB.", "The spins lie in the plane at right angles to c. Along c they cost 0.216 meV per magnetic atom more, so K = −1.20 MJ/m³, to within about 0.01 from the k-points and how they are summed. The order has less symmetry than the crystal, and this is for the domain whose spins are reversed by the shortest step along c and kept by that along a.", "In meV per magnetic atom, the energy along a less that along c is made of −0.192 from spin–orbit coupling in second variation with smearing, −0.001 from removing the smearing and −0.022 from the dipolar fields between the atoms (without a sample's shape). Half the change in each element's spin–orbit energy is Co −0.197, In +0.004, B +0.000. That splits what two elements cause together equally between them, and would add up to the first part if second order were exact.", "Orbital moments are means over a site's atoms, projected on orthogonalised (Löwdin) atomic orbitals, in second variation, and positive where parallel to the atom's spin.", "The dipolar part is summed over the spin density of the run without spin–orbit coupling. It leaves out each atom's field on itself, taking an atom to be all the points that lie nearest to it. With touching spheres as the atoms, it would be −0.020 meV per magnetic atom, in place of −0.022.", "In its projected form, r²SCAN sees the spin density only along the direction that is being tested, so a tilt of the spins away from that direction has no exchange field. Symmetry lets the spins cant when they lie along some of these directions. The projected form leaves out the energy of that canting, which can exceed the whole anisotropy, and reverse its sign.", "The finest k-mesh has 3,456 points. The directions' energies are summed on it by tetrahedra, which have no smearing but converge more slowly with the k-mesh. The density, the spin and orbital moments and the elements' shares have a Gaussian smearing of 0.1 eV. The PAW data and the cutoff, of 561 eV, are the defaults of the DFT code.", "The remaining notes are on the crystal's structure and ground state.", "The magnetic order is undecided, since the lowest states are too close to rank with confidence.", "In its magnetic order, a distortion strains the crystal by up to 0.8%, which is averaged out in the structure that is given."]}, "run_times": {"this_property": ["r²SCAN single point (10 atoms, 432 k-points, spin-polarised): 37 s on 4 vCPUs (Intel Xeon).", "NumPy and SciPy, dipolar sum over the spin density: 7 s on 4 vCPUs (Intel Xeon).", "r²SCAN single point with force-theorem magnetic anisotropy, continued from the converged state (10 atoms, 432 k-points, 3,456-point k-mesh for the non-self-consistent bands, spin-polarised): 4.9 min on 4 vCPUs (Intel Xeon).", "Together these used 23 vCPU-minutes."]}}